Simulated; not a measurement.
{"formula": "AcSeCl", "space_group": "Pnma", "property": "electric field gradients and quadrupole couplings", "method": {"name": "r²SCAN+rVV10", "program": "dft", "known_error": "In our tests on 74 crystals, 83 quadrupole couplings of various elements lay typically 10% from the measured ones, and within 25% four times in five, though small ones can be far off."}, "notes": ["The gradients are for atoms at rest. Vzz is the tensor's principal value of largest size. A coupling is the size of eQVzz/h, for the isotope's tabulated quadrupole moment Q (Stone, IAEA, INDC(NDS)-0833, 2021).", "We haven't compared a gradient at Ac with measurement, so the known error doesn't cover it.", "The values leave out spin–orbit coupling.", "The remaining notes are on the crystal's structure and ground state.", "The gap in r²SCAN+rVV10 is typically 20 to 30% too narrow, by our tests.", "With spin–orbit coupling a gap in r²SCAN+rVV10 is usually too narrow, so it needn't be nearer the real one than the gap without."], "values": {"sites": {"Ac": {"Vzz_1e21_V_per_m2": 3.9, "asymmetry": 0.25}, "Se": {"Vzz_1e21_V_per_m2": -5.61, "asymmetry": 0.04}, "Cl": {"Vzz_1e21_V_per_m2": 3.78, "asymmetry": 0.14, "Vzz_axis": "at 47° to its shortest bond (to Ac)", "isotope": "35Cl", "quadrupole_coupling_size_MHz": 7.46, "highest_NQR_line_MHz": 3.74}}}, "structure": {"cell": {"a": 7.815, "b": 4.492, "c": 9.34}, "sites": [["Ac", "4c", 0.2402, 0.25, 0.1303], ["Se", "4c", 0.0435, 0.25, 0.8261], ["Cl", "4c", 0.1325, 0.25, 0.4403]], "relaxed_in": "r²SCAN+rVV10", "starting_structure": "a guess, made by putting other elements into another crystal's structure, and relaxing or resizing it with learned potentials"}, "ground_state": {"method": "r²SCAN+rVV10", "program": "dft", "energy_above_hull_meV_per_atom": 0, "magnetic_order": "none"}, "notes_on_the_results": {"notes": ["Among the atoms of Cl, Vzz lies along 2 different directions.", "By Löwdin's projections, Cl's p orbital along the axis of Vzz holds 1.73 electrons, and the two across it 1.79 each on average. These counts move charge from anions to cations, so they compare only between sites with like neighbours, and to about 0.03 electron. In our tests an imbalance of under 0.2 electron followed the gradient poorly."]}, "run_times": {"this_property": ["r²SCAN+rVV10 single point with electric field gradients (12 atoms, 112 k-points): 40 s on 4 vCPUs (Intel Xeon).", "r²SCAN+rVV10 single point (12 atoms, 112 k-points): 63 s on 4 vCPUs (Intel Xeon).", "Together these used 6.9 vCPU-minutes."]}}